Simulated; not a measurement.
{"formula": "Pt3Cu3Ga2", "space_group": "Pmmm", "property": "optical response and colour of a metal", "method": {"name": "r²SCAN", "program": "dft", "known_error": "In our tests on 21 metals, its reflectance near 633 nm missed the measured one by 4 percentage points in the median, but by 19 to 28 in copper, TiN and AuAl₂, and in an earlier test by 38 in VN."}, "notes": ["The spectrum is that of independent particles, without local fields or spin–orbit coupling. The free electrons' damping isn't calculated, but taken as 0.1 eV. The transitions between bands are smeared by 0.1 eV, and their lifetimes, which would smooth peaks and dips, are left out.", "A reflectance is a flat surface's at normal incidence, and the colour is that of its mirror reflection in daylight. They and ε are means over polarisations. The film is free-standing and has that mean ε, and the sunlight is AM1.5G. The sphere is far smaller than the wavelength, and a value for a range is a mean over photon energy.", "r²SCAN puts the filled d bands of Cu too high, so any transitions from them begin too low, in a true metal by some tenths of an eV.", "The lowest plasmon is taken as the first energy at which ε₁ rises through zero with an ε₂ under 2, or under 5 if that zero is sharp. The strongest peak of energy loss can lie far higher. Over 8 eV ε₁ often grazes zero, so the plasmon can be many eV wide, and another zero could have counted. Its energy hasn't been tested against measurement."], "structure": {"cell": {"a": 3.869, "b": 3.909, "c": 7.19}, "sites": [["Pt", "1a", 0, 0, 0], ["Pt", "1c", 0, 0, 0.5], ["Pt", "1f", 0.5, 0.5, 0], ["Cu", "1h", 0.5, 0.5, 0.5], ["Cu", "2r", 0, 0.5, 0.2559], ["Ga", "2s", 0.5, 0, 0.25]], "relaxed_in": "r²SCAN", "starting_structure": "a calculated one from the Alexandria database"}, "values": {"unscreened_plasma_energy_of_free_electrons_eV": 5.01, "least_unscreened_plasma_energy_over_polarisations_eV": 3.96, "polarisation_of_plasmon_and_onset": "along a", "lowest_plasmon_eV": 15.48, "interband_onset_eV": null, "reflectance_percent": {"450 nm": 55, "550 nm": 58, "633 nm": 62, "650 nm": 63}, "permittivity_at_633_nm": {"ε1": -6.9, "ε2": 21}, "interband_ε2": {"0.5 eV": 55, "0.75 eV": 65, "1 eV": 43, "1.25 eV": 34, "1.5 eV": 27, "2 eV": 20, "3 eV": 13, "5 eV": 6.7}, "plasmonic_quality_−ε1/ε2_at_633_nm": 0.34, "colour_CIELAB": {"L*": 81, "a*": 2, "b*": 4, "C*": 4}, "sunlight_absorbed_by_an_opaque_piece_percent": 36, "daylight_through_a_10_nm_film_percent": 24, "width_of_hyperbolic_range_eV": 0.0, "absorption_of_a_small_sphere_in_water_um2_per_um3": {"400 to 700 nm": 16, "700 to 1350 nm": 4.3}, "mean_interband_ε2_from_800_to_2500_nm": 46}, "ground_state": {"method": "r²SCAN", "program": "dft", "energy_above_hull_meV_per_atom": 26, "magnetic_order": "none"}, "notes_on_the_results": {"notes": ["The free electrons' plasma energy is 5.01 eV (5.6 along a, 4.0 along b and 5.3 along c). The plasmon is given for light polarised along a, where the crystal conducts best. That polarisation's ε₁ first rises through zero at 4.49 eV, but with an ε₂ of 7.2 that is too damped to count as a plasmon. The lowest zero that is sharp, or has little loss, is the plasmon at 15.48 eV.", "Up to 8 eV, the mean ε₂ of the transitions between bands has a local peak of 71 at 0.7 eV. For light polarised along a, the ε₂ of the transitions between bands is already over 1 at 0.3 eV, the lowest energy that is looked at, so no onset is given. A clear window, in which it stays under 1 just above the plasmon, is looked for only where the plasmon lies under 5 eV.", "At 633 nm, by axis, ε is −5.3 + 22i along a, −0.99 + 23i along b and −15 + 18i along c. Depending on the polarisation, it reflects 60% along a, 56% along b and 71% along c, a contrast of 14 points by the unrounded values.", "The absorption of a small sphere of it in water has no strong, clear peak between 0.5 and 5 eV, but rises to 59 μm² per μm³ by 5 eV. The sphere's plasmon needs ε₁ near −3.5 and a small ε₂.", "From 6.01 eV to 6.94 eV, ε₁ is negative for one polarisation and positive for another, and that is the widest of several such stretches. But to count as hyperbolic it has to be larger in size than ε₂ in both, and no such range is 0.05 eV wide. Within that stretch it comes nearest at 6.60 eV, where ε is −0.70 + 6.7i along a, 1.0 + 6.5i along b and −1.1 + 6.6i along c."]}, "run_times": {"this_property": ["r²SCAN single point with independent-particle optics (8 atoms, 540 k-points, 270-point k-mesh for the optics, 120 bands, k·p interpolation between the k-points): 99 s on 4 vCPUs (AMD EPYC)."]}}